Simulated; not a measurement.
{"formula": "LaScNi2Sn2", "space_group": "P-3m1", "property": "relaxed structure and formation energy", "method": {"name": "r²SCAN", "program": "dft", "known_error": "On alloys and other crystals with few anions or none in our tests, it missed measured formation enthalpies by 0.05 eV per atom and volumes by 1.5% on average. Its competing phases and elements may have used any of our builds. Put on one zero, their energies agreed within 0.13 meV per atom in nine of ten, but about one magnetic run in fifty ended in another state."}, "notes": ["A learned potential took the relaxation's first steps, and DFT finished it. No distortion of lower symmetry was looked for, except any that an order of spins or orbitals brings, so the crystal may be unstable against one.", "The values with spin–orbit coupling rest on a further run, with no atom moved. All the others leave it out.", "The hull is built from a list of measured and predicted phases of these elements, in the same method. Most of those were relaxed by a learned potential and then loosely by DFT, which in a few left the potential's cell as it was.", "In our tests the cohesive energies of 22 transition metals missed by 0.4 eV per atom on average, and a compound carries its elements' errors in proportion.", "The states at the Fermi level are averaged over about 0.1 eV.", "Our list of phases has no other structure of this formula, so none was compared.", "r²SCAN puts grey tin, the reference for Sn, about 0.1 eV per atom too far below white tin, the metal (against the real difference in Mehl et al., arXiv:2010.07168). So a metal's formation energy can be about 0.1 eV too high for each Sn atom, as our fit to measured intermetallics also finds, with a wide scatter. That changes its energy above the hull only where elemental Sn is a competing phase."], "values": {"formation_energy_eV_per_atom": -0.695, "energy_above_hull_meV_per_atom": 0, "cohesive_energy_eV_per_atom": 4.66, "band_gap_eV": 0.0, "states_at_fermi_level_per_eV_per_atom": 0.41, "unenhanced_sommerfeld_coefficient_mJ_per_K2_per_mol_of_atoms": 0.96, "density_g_per_cm3": 7.12, "volume_Å3_per_atom": 20.94, "magnetic_order": "none", "formation_energy_with_spin_orbit_eV_per_atom": -0.697, "band_gap_with_spin_orbit_eV": 0.0, "states_at_fermi_level_with_spin_orbit_per_eV_per_atom": 0.41, "dimensions_of_bonding": 3, "is_polar": false, "nearest_neighbours_Å": {"Ni–Sn": 2.58, "Sc–Ni": 2.85, "La–Sn": 3.33}, "neighbours": {"La": "6 Sn at 3.33 Å, 6 Ni at 3.54 Å and 2 Sc at 3.68 Å", "Sc": "6 Ni at 2.85 Å, 6 Sn at 2.99 Å and 2 La at 3.68 Å", "Ni": "4 Sn (3 at 2.58 and 1 at 2.78 Å), 3 Sc at 2.85 Å, 3 La at 3.54 Å and 3 Ni at 3.56 Å", "Sn": "4 Ni (3 at 2.58 and 1 at 2.78 Å), 3 Sc at 2.99 Å and 3 La at 3.33 Å"}, "lowest_mixture_of_other_formulas": [{"formula": "La4Ni2Sn5", "space_group": "C2/m", "share_of_atoms": 0.458, "formation_energy_eV_per_atom": -0.776, "structure_is_by_analogy": true}, {"formula": "Sc3Ni4Sn3", "space_group": "P3m1", "share_of_atoms": 0.417, "formation_energy_eV_per_atom": -0.634, "structure_is_from": "our own calculations"}, {"formula": "ScNi2", "space_group": "Fd-3m", "share_of_atoms": 0.125, "formation_energy_eV_per_atom": -0.488, "structure_is_from": "the Materials Project"}], "energy_above_that_mixture_meV_per_atom": -14}, "structure": {"cell": {"a": 4.443, "c": 7.35}, "sites": [["La", "1a", 0, 0, 0], ["Sc", "1b", 0, 0, 0.5], ["Ni", "2d", "1/3", "2/3", 0.3324], ["Sn", "2d", "1/3", "2/3", 0.7101]], "relaxed_in": "r²SCAN", "before_relaxation": {"source": "a guess, made by putting other elements into another crystal's structure, and relaxing or resizing it with learned potentials", "space_group": "P-3m1", "cell": {"a": 4.462, "c": 7.359}, "sites": [["La", "1a", 0, 0, 0], ["Sc", "1b", 0, 0, 0.5], ["Ni", "2d", "1/3", "2/3", 0.3402], ["Sn", "2d", "1/3", "2/3", 0.7132]]}}, "notes_on_the_results": {"notes": ["The formation energy is relative to double hcp La, hcp Sc (ferromagnetic in r²SCAN, unlike the real metal; the moments lower that metal by about 40 meV per Sc atom), ferromagnetic fcc Ni and grey Sn.", "The relaxed crystal is itself among the listed phases, one built by analogy with a form of LaScNi₂Ge₂.", "No lower state came from starting with parallel or opposed spins."]}, "run_times": {"relaxation_and_ground_state": ["The learned potential PET-OMat, first guess at the structure, which DFT may not use (6 atoms): 12 s on 4 vCPUs (AMD EPYC).", "r²SCAN single point, 9 runs: from 7 s (6 atoms, 288 k-points, light settings) to 21 s (12 atoms, 144 k-points, spin-polarised, light settings) on 4 vCPUs (AMD EPYC), summing to 2.0 min.", "r²SCAN single point, 2 runs (12 atoms, 144 k-points, spin-polarised, light settings): 10 to 16 s each on 16 vCPUs (AMD EPYC).", "r²SCAN relaxation (6 atoms, 375 k-points, 6 steps): 21 s on 4 vCPUs (AMD EPYC).", "r²SCAN single point with band energies (6 atoms, 450 k-points, bands at 237 k-points): 25 s on 4 vCPUs (AMD EPYC).", "r²SCAN single point with density of states (6 atoms, 196 k-points, 1,568-point k-mesh for the density of states): 10 s on 4 vCPUs (AMD EPYC).", "r²SCAN+SOC single point with density of states (6 atoms, 196 k-points, 1,568-point k-mesh for the density of states): 13 s on 16 vCPUs (AMD EPYC).", "Together these used 23 vCPU-minutes."]}}